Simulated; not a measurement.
{"film": "amorphous Ga–Zn oxide (Ga:Zn = 1:2)", "defect": "one added F", "series": "Added F atoms in amorphous Ga–Zn oxide (Ga:Zn = 1:2), from site to site", "method": "Plane-wave PAW DFT in our DFT code, at the one k-point (¼, ¼, ¼) and at the film's own fixed lattice. r²SCAN found the structures, with the middle of a smooth cutoff at 330 eV in the searches and then at 540 eV. HSE06, DD-PBE0 and HISS are single points at those structures, at 510 eV. DD-PBE0 has 1/ε∞ = 0.302 of exact exchange, by the film's calculated ε∞, and HISS is a double range-separated hybrid. An even number of electrons was relaxed without spin, and then tested for a lower magnetic state in r²SCAN, but not in the hybrids. \"HSE06, relaxed\" is no single point, but has each structure converged again in HSE06. At each charge DFT relaxed starting structures about the site. Where a first round of those gave a form of the wanted sort, with an even number of electrons, a learned potential proposed more. The lowest form of that sort was taken, which needn't be the lowest in the cell. Where hops were searched, it then settled, step by step, into any lower minimum that it reaches with its charge kept, either over less than 0.2 eV or, if that minimum is no hop away, by a way no higher than its lowest hop. The film wasn't annealed about it. Only the ion F⁻ was searched, between the film's atoms or in the place of an O that it pushes out. The first starts lay within about 3.5 Å of the chosen O, and were followed wherever they relaxed to. A formation energy has the Fermi level at the same method's conduction edge, counts F from ½F₂ at rest, and has Kumagai and Oba's correction for a charge's images. The edges are from a 2×2×2 mesh through Γ. Electrons that spread over more than a quarter of the atoms are the band's, and give no value. Atoms' charges and spins, lengths and harmonic wavenumbers are r²SCAN's, the last with all but the defect's own atoms held. A free energy adds the ideal gases, those atoms' modes and an O₂'s spin states, less the chosen O's three modes for each O of the film that those atoms include or replace, and no other change in the film's vibrations or edges. To see whether the glass itself had relaxed, each of r²SCAN's forms was undone and relaxed, which can miss a gain. A form one hop away wasn't, and may include one. It's the end of a hop that was recorded, and others may end lower. In, Ga and Zn count as bonded to O, F or N within 2.65, 2.35 and 2.5 Å, and to Cl within 0.35 more. Two anions are bonded within 2.1 Å, or 2.3 with Cl. A metal's count of O leaves out an added O₂. Its bond to O is broken or made if it passes that length by 0.15 Å on both sides. Coordinates are in Å from the middle of the defect's anions, or from the O that has most of a lone hole, as are a form's distances to the chosen site and to other forms. The film's change leaves out any atom that is added or taken out, with its bonds.", "film's_making": "The film is modelled by 7 cubic, periodic and stoichiometric cells of 156 atoms, with no surface and no hydrogen of their own. A learned potential cooled each from a melt, at 30 K/ps from 1,900 to 700 K, at no pressure. Most compositions were cooled more slowly, but those like this one then tend to crystallise. 1 more of this film's cells was dropped for beginning to crystallise. r²SCAN relaxed the cells to zero pressure, though a cube keeps a shear stress of about 1 GPa, and aged them: it put a vacancy (neutral, and +2) or a proton at each O, or a hydride beside each metal atom, relaxed, undid that and relaxed again, and kept any form that was over 0.04 eV lower with no O–O or metal–metal bond. A wider search can still find lower ones. A sputtered or ALD film isn't made so, and its structure may differ.", "known_errors": "At 30 sites of ten such defects in three compositions, r²SCAN's search was repeated with up to twice the starts and other random shakes. Of their 55 forms, 51 kept their energy within 0.05 eV. The other four differed by 0.3 to 0.5 eV (20 to 35% of r²SCAN's mean gap), two each way, so a search can miss a lower form. In cells four times as large, relaxed again in r²SCAN at the lower cutoff and with no new search, 55 formation energies moved by 0.13 eV, and 39 levels by 0.12 (root mean squares; both about 9% of that gap). Those of charged added O, of two holes and of two trapped electrons moved by up to 0.5. At the same structures, 16 r²SCAN levels differed in VASP by 0.04 eV, and 47 formation energies by 0.08 (root mean squares; 3 and 6% of that gap).", "lab_check": "No energy or level of this defect in an amorphous film was compared with a measurement, so those and their trends with composition are unchecked. In crystals, the enthalpies of making ZnF₂ and GaF₃ from their metals' oxides and F₂, with O₂ given off, were compared with measured ones, at 298 K and with r²SCAN's harmonic modes. HSE06's were 2.5% off (0.05 eV for each F; a root mean square), within our bar of 0.2 eV, r²SCAN's and DD-PBE0's 3%, and HISS's 6%. HSE06's gap of amorphous InGaZnO₄ is 21% under measured ones, and DD-PBE0's and HISS's are 8 to 9% over.", "cell": {"atoms": "Ga24 Zn48 O84", "side_Å": 12.67, "film's_density_g/cm³": 5.14}, "site": "cell 5, site 113, an O that was chosen at random, apart from its cell's others", "cell's_gap_eV": {"r²SCAN": 1.56, "HSE06": 2.77, "DD-PBE0": 3.98, "HISS": 3.66, "HSE06, relaxed": 2.79}, "calculated_static_permittivity_in_the_correction": 10.6, "charges": [{"charge": "−1", "starting_structures": "45", "it_is": "a fluoride ion", "its_anions": [{"atom": "F", "its_metals_(and_how_many_O_each_has)": "Zn at 2.06 Å (3 O), Zn at 2.12 Å (4 O), Zn at 2.12 Å (4 O)", "Bader_charge_e": -0.8}], "from_the_chosen_site_Å": 6.04, "film's_change": {"furthest_move": "Zn by 0.25 Å"}, "atoms_within_3.5_Å_xyz": "F 0.00 0.00 0.00; Zn 0.57 -1.44 1.35; Zn -1.55 0.26 -1.42; Zn 1.48 -0.42 -1.45; Zn -1.71 0.56 1.79; O 1.87 -1.84 0.00; O 0.09 0.23 -2.71; O -2.74 0.28 0.16; O -1.32 -1.49 1.95; O 1.58 2.44 -0.03; O -0.14 1.34 2.59; Ga 1.24 2.32 1.77; O 2.28 0.66 2.18; O -1.92 -1.74 -2.16; Zn -2.99 -1.64 0.66", "its_own_atoms'_wavenumbers_cm⁻¹": [341, 287, 197], "formation_energy_eV": {"r²SCAN": -3.64, "HSE06": -3.68, "DD-PBE0": -4.28, "HISS": -4.31, "HSE06, relaxed": -3.69}, "of_which_the_images'_correction_in_r²SCAN_eV": 0.14, "to_add_for_a_free_energy_eV": {"against": "1 bar of F₂", "100 °C": 0.32, "250 °C": 0.44}}], "note_on_the_runs": "A run of rough relaxations has up to four, with the time of all and the steps of the longest.", "run_times": ["rough r²SCAN relaxations of a search, in our DFT code, 14 runs (156 to 157 atoms): 55 to 1,973 s each on 4 vCPUs (AMD EPYC, Intel Xeon).", "relaxations with a learned potential, and not DFT (157 atoms): 5 s on one shared H100.", "r²SCAN relaxation and single point, in our DFT code, 2 runs (156 to 157 atoms): 117 to 233 s each on 8 vCPUs (AMD EPYC, Intel Xeon).", "single points in HSE06, DD-PBE0, HISS, with the search for lower states, in our DFT code, 2 runs (156 to 157 atoms): 36 to 43 s each on one H100.", "HSE06 relaxation and single point, in our DFT code, 2 runs (156 to 157 atoms): 22 to 24 s each on one H100.", "r²SCAN force constants by finite differences, in our DFT code, 2 runs (156 to 157 atoms): 171 to 205 s each on 8 vCPUs (AMD EPYC).", "the molecule F₂ in each method, with its modes, in our DFT code (2 atoms): 195 s on 8 vCPUs (AMD EPYC).", "single points in r²SCAN, HSE06, DD-PBE0, HISS, with the search for lower states, in our DFT code (156 atoms): 116 s on one H100.", "single points in HSE06, with the search for lower states, in our DFT code (156 atoms): 42 s on one H100."]}